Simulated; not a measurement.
{"material": "amorphous SiO₂/largely crystalline HfO₂ with an oxide layer of 75% P and 25% Y", "family": "dipole layers between amorphous silica and largely crystalline hafnia", "design": {"dopant": "P", "codopant": "Y", "share": 25}, "added_cations_1e14_per_cm2": {"P": 5.44, "Y": 1.81}, "method": "Learned potentials made this structure. NEP89 quenched the two films, and PET-MAD relaxed them, and then, with every mass set to 25 u, melted the middle of the stack at 5000 K, held it at 3200 K for 4.5 ps, cooled it to 1400 K in 9 ps and then to 100 K, and relaxed it. r²SCAN at 500 eV (PAW, Γ point, dipole correction) then relaxed it for up to 12 steps, towards 0.12 eV/Å. Atoms tagged 0 stayed where the potentials put them, and those tagged 2 moved as one body. The undoped stacks' and crystalline oxides' values were calculated beforehand in the DFT code, with the same PAW files. A threshold shift is the vacuum step of a blank, which is the same stack with a layer of HfO₂, less this stack's. Each film's order is measured by the strongest Bragg peak of its outermost 12 cations, which is 1 in a perfect crystal. With only that many atoms, even a glass has a sizeable peak by chance. They are mostly atoms that are held during the melt, so either film can be less ordered nearer the layer. A cell counts only if a chain of bonds to oxygen joins the silica to the hafnia. By our own rule, a bond is within 1.25 times the sum of two covalent radii, or 3.1 Å for Ag, Cd, Hg, Tl, Pb, Bi and Po. This test wasn't applied to the blank's cells, or to those of the check against measurements. In trials with P alone, no chain of bonds joined the silica to the hafnia in 3 of 16 cells. The shift of such a cell is that of two separate faces with the oxide between them, and not of a bonded gate stack.", "check_against_measurements": "This method missed its check: for six elements, differences between mean shifts were 0.32 V off, where 0.25 was allowed and predicting no change gives 0.44. That supports a large change's direction, and not its size. The other quantities are unchecked. No measured shift was compared for P. Measured with Y alone, in other stacks: −0.14 V for 0.1 nm of its oxide, and −0.22 V for 0.7 nm (Zheng et al., IEEE Transactions on Electron Devices, 2022).", "limits": "There is no silicon channel, gate metal or fixed charge, and the layer was put at the interface by hand. The potentials have no explicit long-range electrostatics. PET-MAD's energies favour large dipoles more than r²SCAN's do, so it probably exaggerates differences between layers. The slab's free faces can set its gap. The melt's height is fixed by an assumed volume for each oxide, which the added thickness mostly repeats.", "zero_of_the_shifts": "The blank only adds HfO₂ to HfO₂, which should shift nothing, yet its vacuum step lies 0.26 ± 0.05 V from that of the stack with no layer, for an unknown cause. So the zero of these shifts is unsure by about that much, and those from the blank were mostly more negative than the measured ones.", "threshold_shift_of_all_cells_V": {"mean": -0.42, "standard_error": 0.111, "cells": 114, "mean_from_the_stack_with_no_layer": -0.139}, "left_out_of_the_mean_because": "the gap was under 0.2 eV", "r2SCAN": {"vacuum_step_hafnia_less_silica_eV": -0.223, "slab_gap_eV": 0.015, "highest_filled_state_shares": {"Si": 0.0, "O": 0.96, "Hf": 0.04, "P": 0.0, "Y": 0.0}, "lowest_empty_state_shares": {"Si": 0.0, "O": 0.96, "Hf": 0.04, "P": 0.0, "Y": 0.0}, "threshold_shift_V": -1.169, "largest_force_left_eV_per_angstrom": 0.069, "dopants": {"P": {"effective_coordination_number": 3.61, "oxygen_bond_angstrom": 1.542, "share_of_its_oxygens_on_Si": 0.24, "share_of_its_oxygens_on_Hf": 0.52}, "Y": {"effective_coordination_number": 5.28, "oxygen_bond_angstrom": 2.274, "share_of_its_oxygens_on_Si": 0.18, "share_of_its_oxygens_on_Hf": 0.45}}, "strongest_Bragg_peak_of_the_outermost": {"Hf": 1.0, "Si": 0.74}, "fewest_bonds_to_cut_to_part_the_films": 4, "Si_O_Si_bridges": 44, "oxygens_on_one_Si": 8, "O_O_bonds": 0}, "structure_from_the_learned_potentials": {"cell_angstrom": [10.5, 10.5, 30.0], "elements": "Si O O O O O O O O O Si Si O Si O O O O O Si O O Si Si Si O O Si O O O O O Si Si Si Si O O O Si O Si O O Si O Si O O O O O O O Si Si O O Si O Si Si O O Si O O O O O Si Hf Hf O Hf Hf O O O Hf O Hf O O O O O O O O O O O Hf Hf O O O O O O O O O O O Hf O O O Hf O Hf Hf O Hf O O Hf O Hf Hf O O Hf O O Hf O O Hf Hf O Hf O O O Hf O Hf O O Hf P P O O P O O O P O O O O O P O O Y Y O O O P O O O", "tags": "01001000000011111010000110011010001111010101011010101011001001100001111011121212221222222221112211222112122112121211121212221112211121211112122111111111111111111111111111", "positions_angstrom": [[1.001, 0.464, 6.215], [9.968, 8.0, 11.967], [0.733, 9.462, 5.588], [10.414, 1.648, 5.874], [1.216, 0.188, 12.782], [9.079, 9.995, 8.552], [3.467, 5.588, 7.427], [7.79, 6.24, 5.227], [2.524, 7.428, 5.602], [0.857, 7.606, 7.54], [3.625, 1.691, 6.679], [9.263, 5.832, 5.81], [9.181, 1.536, 12.314], [2.63, 10.367, 13.681], [6.386, 1.527, 12.127], [7.639, 3.836, 12.111], [2.274, 4.656, 12.264], [1.061, 4.887, 7.777], [2.41, 0.098, 15.202], [0.24, 6.236, 8.17], [2.949, 3.075, 7.165], [9.174, 3.035, 7.907], [0.988, 7.881, 5.938], [7.031, 4.961, 11.091], [4.343, 3.59, 10.337], [4.939, 6.402, 5.279], [7.831, 2.153, 5.849], [0.24, 1.178, 11.885], [10.476, 6.462, 9.731], [4.55, 7.909, 7.359], [5.026, 2.439, 9.465], [6.599, 3.22, 7.907], [0.977, 0.293, 7.821], [2.572, 4.368, 8.04], [7.815, 2.247, 11.712], [0.12, 10.253, 9.104], [0.436, 7.665, 10.77], [7.339, 9.01, 10.43], [10.41, 6.859, 5.217], [1.141, 6.517, 13.799], [3.802, 6.824, 6.394], [7.934, 2.258, 10.083], [9.294, 2.764, 6.283], [7.823, 4.793, 9.672], [5.089, 1.95, 6.011], [6.398, 7.805, 11.009], [3.034, 4.166, 9.589], [7.906, 3.385, 8.884], [3.911, 2.68, 11.668], [3.947, 0.714, 7.912], [3.938, 0.684, 13.123], [9.305, 6.053, 7.434], [0.179, 0.86, 10.306], [6.349, 5.993, 7.389], [3.785, 6.507, 12.926], [4.8, 1.224, 11.907], [7.565, 9.588, 8.883], [6.233, 4.165, 5.452], [1.89, 7.093, 11.274], [6.339, 5.727, 5.782], [6.504, 0.295, 8.657], [5.038, 0.855, 9.104], [2.158, 6.295, 12.647], [2.498, 0.951, 5.767], [7.126, 8.416, 7.864], [6.422, 2.822, 6.32], [9.533, 4.225, 5.557], [0.734, 8.952, 9.801], [5.594, 7.277, 9.687], [5.437, 4.654, 10.82], [4.621, 0.266, 10.579], [5.906, 7.376, 8.094], [1.769, 3.272, 20.666], [8.958, 5.45, 20.263], [7.032, 9.549, 21.147], [8.813, 7.102, 24.354], [5.297, 8.774, 20.577], [1.809, 8.356, 22.77], [3.648, 8.441, 16.909], [1.812, 0.382, 22.964], [3.562, 9.768, 23.253], [5.312, 8.356, 22.772], [6.942, 2.984, 19.638], [0.065, 5.952, 24.778], [3.562, 3.146, 24.725], [8.812, 5.63, 22.968], [0.062, 8.392, 24.726], [5.31, 3.106, 22.768], [7.058, 3.144, 24.724], [7.061, 8.395, 24.729], [3.563, 0.705, 24.778], [3.426, 4.48, 21.066], [4.021, 5.62, 17.528], [7.151, 0.764, 15.502], [3.562, 4.517, 23.253], [0.062, 9.767, 23.256], [0.107, 4.457, 21.073], [7.843, 9.16, 14.287], [0.063, 3.144, 24.723], [7.061, 0.705, 24.783], [1.812, 3.107, 22.768], [10.355, 4.093, 17.008], [0.578, 1.751, 20.654], [3.563, 5.955, 24.781], [2.847, 6.858, 20.036], [8.811, 8.357, 22.772], [5.314, 0.381, 22.964], [9.878, 0.762, 19.553], [7.629, 6.898, 20.612], [5.311, 5.631, 22.965], [3.482, 9.233, 21.233], [7.062, 9.767, 23.258], [1.781, 3.59, 18.595], [1.814, 7.102, 24.352], [4.27, 5.593, 19.507], [5.128, 3.726, 19.027], [9.821, 8.098, 17.425], [8.811, 0.38, 22.969], [6.674, 5.871, 16.714], [5.313, 1.852, 24.352], [4.912, 10.439, 19.47], [8.812, 1.853, 24.353], [5.311, 7.102, 24.354], [7.06, 5.956, 24.778], [9.199, 6.402, 18.384], [2.177, 9.578, 17.016], [9.06, 9.368, 18.911], [0.063, 0.705, 24.779], [1.813, 1.854, 24.352], [10.359, 7.143, 20.669], [10.496, 9.736, 21.067], [1.635, 8.315, 20.437], [7.06, 4.518, 23.253], [8.217, 1.525, 20.095], [0.063, 4.518, 23.253], [2.365, 10.116, 19.164], [7.289, 4.338, 21.091], [5.378, 7.352, 19.096], [8.792, 8.463, 20.691], [1.815, 5.632, 22.962], [8.498, 5.111, 16.878], [3.558, 8.396, 24.724], [8.811, 3.106, 22.77], [5.302, 7.287, 16.954], [6.848, 2.167, 16.274], [3.552, 0.651, 19.236], [7.91, 3.206, 15.921], [0.224, 1.714, 17.851], [4.408, 7.858, 13.376], [7.16, 6.486, 11.604], [8.223, 4.168, 18.738], [6.563, 8.959, 16.532], [7.592, 9.717, 15.68], [5.474, 2.602, 15.755], [3.312, 1.744, 20.247], [6.818, 1.879, 17.762], [3.528, 1.124, 17.762], [5.37, 8.314, 12.198], [0.886, 3.058, 17.389], [9.238, 6.741, 15.849], [3.17, 8.823, 13.316], [3.936, 3.287, 17.152], [9.975, 7.95, 14.213], [0.71, 8.649, 15.934], [1.907, 2.893, 16.263], [5.082, 7.69, 14.673], [2.224, 3.235, 12.862], [8.933, 9.729, 16.404], [1.073, 2.622, 11.982], [1.034, 8.358, 18.404]]}, "structure_after_r2SCAN": {"cell_angstrom": [10.5, 10.5, 30.0], "elements": "Si O O O O O O O O O Si Si O Si O O O O O Si O O Si Si Si O O Si O O O O O Si Si Si Si O O O Si O Si O O Si O Si O O O O O O O Si Si O O Si O Si Si O O Si O O O O O Si Hf Hf O Hf Hf O O O Hf O Hf O O O O O O O O O O O Hf Hf O O O O O O O O O O O Hf O O O Hf O Hf Hf O Hf O O Hf O Hf Hf O O Hf O O Hf O O Hf Hf O Hf O O O Hf O Hf O O Hf P P O O P O O O P O O O O O P O O Y Y O O O P O O O", "tags": "01001000000011111010000110011010001111010101011010101011001001100001111011121212221222222221112211222112122112121211121212221112211121211112122111111111111111111111111111", "positions_angstrom": [[1.001, 0.464, 6.215], [9.896, 8.124, 11.822], [0.733, 9.462, 5.588], [10.414, 1.648, 5.874], [1.175, 0.168, 12.694], [9.079, 9.995, 8.552], [3.467, 5.588, 7.427], [7.79, 6.24, 5.227], [2.524, 7.428, 5.602], [0.857, 7.606, 7.54], [3.625, 1.691, 6.679], [9.263, 5.832, 5.81], [9.135, 1.499, 12.301], [2.601, 10.416, 13.582], [6.372, 1.541, 12.114], [7.65, 3.843, 12.099], [2.028, 4.722, 12.339], [1.061, 4.887, 7.777], [2.358, 0.28, 15.075], [0.24, 6.236, 8.17], [2.949, 3.075, 7.165], [9.174, 3.035, 7.907], [0.988, 7.881, 5.938], [7.04, 4.965, 11.076], [4.354, 3.601, 10.313], [4.939, 6.402, 5.279], [7.831, 2.153, 5.849], [0.187, 1.187, 11.848], [10.456, 6.482, 9.72], [4.55, 7.909, 7.359], [5.016, 2.457, 9.416], [6.599, 3.22, 7.907], [0.977, 0.293, 7.821], [2.572, 4.368, 8.04], [7.79, 2.25, 11.701], [0.112, 10.275, 9.089], [0.422, 7.721, 10.699], [7.326, 9.01, 10.424], [10.41, 6.859, 5.217], [1.019, 6.729, 13.751], [3.802, 6.824, 6.394], [7.921, 2.257, 10.074], [9.294, 2.764, 6.283], [7.844, 4.798, 9.664], [5.089, 1.95, 6.011], [6.392, 7.8, 10.986], [3.029, 4.185, 9.591], [7.906, 3.385, 8.884], [3.934, 2.719, 11.638], [3.947, 0.714, 7.912], [3.918, 0.7, 13.06], [9.305, 6.053, 7.434], [0.158, 0.902, 10.268], [6.349, 5.993, 7.389], [3.678, 6.52, 12.901], [4.787, 1.278, 11.869], [7.565, 9.588, 8.883], [6.233, 4.165, 5.452], [1.854, 7.144, 11.239], [6.339, 5.727, 5.782], [6.504, 0.295, 8.657], [5.042, 0.868, 9.096], [2.038, 6.378, 12.639], [2.498, 0.951, 5.767], [7.126, 8.416, 7.864], [6.422, 2.822, 6.32], [9.533, 4.225, 5.557], [0.784, 8.989, 9.747], [5.593, 7.258, 9.676], [5.456, 4.666, 10.776], [4.614, 0.293, 10.562], [5.906, 7.376, 8.094], [1.698, 3.458, 20.367], [8.933, 5.675, 19.94], [6.989, 9.782, 20.849], [8.744, 7.335, 24.056], [5.253, 8.993, 20.295], [1.74, 8.589, 22.471], [3.621, 8.63, 16.743], [1.744, 0.615, 22.666], [3.493, 10.002, 22.955], [5.243, 8.59, 22.473], [6.886, 3.198, 19.292], [-0.004, 6.185, 24.479], [3.493, 3.378, 24.426], [8.743, 5.863, 22.669], [-0.007, 8.625, 24.428], [5.241, 3.339, 22.47], [6.989, 3.377, 24.425], [6.992, 8.628, 24.431], [3.494, 0.938, 24.48], [3.344, 4.722, 20.779], [4.026, 5.779, 17.175], [7.11, 0.97, 15.279], [3.493, 4.75, 22.955], [-0.007, 10.0, 22.957], [0.056, 4.668, 20.775], [7.602, 9.346, 13.973], [-0.006, 3.377, 24.424], [6.992, 0.938, 24.484], [1.744, 3.34, 22.47], [10.335, 4.185, 16.647], [0.424, 1.996, 20.342], [3.494, 6.188, 24.482], [2.569, 6.934, 19.648], [8.742, 8.59, 22.473], [5.245, 0.614, 22.665], [9.889, 0.928, 19.143], [7.571, 7.106, 20.228], [5.242, 5.864, 22.666], [3.421, 9.345, 20.92], [6.993, 10.0, 22.959], [1.727, 3.807, 18.318], [1.745, 7.335, 24.053], [4.115, 5.819, 19.162], [5.039, 3.978, 18.852], [9.785, 8.263, 17.145], [8.742, 0.613, 22.67], [6.692, 6.074, 16.539], [5.244, 2.085, 24.053], [4.848, 10.688, 19.249], [8.743, 2.086, 24.055], [5.242, 7.335, 24.055], [6.991, 6.189, 24.479], [9.304, 6.516, 18.074], [2.135, 9.754, 16.822], [8.983, 9.534, 18.575], [-0.006, 0.938, 24.48], [1.744, 2.087, 24.053], [10.272, 7.347, 20.456], [10.433, 9.952, 20.725], [1.563, 8.518, 20.201], [6.992, 4.751, 22.955], [8.183, 1.698, 19.498], [-0.006, 4.751, 22.954], [2.293, 10.364, 18.938], [7.3, 4.494, 20.802], [5.231, 7.533, 18.875], [8.704, 8.688, 20.4], [1.746, 5.865, 22.663], [8.513, 5.277, 16.562], [3.489, 8.629, 24.425], [8.742, 3.339, 22.471], [5.28, 7.472, 16.674], [6.729, 2.427, 15.834], [3.487, 0.884, 18.997], [7.868, 3.401, 15.583], [0.34, 1.846, 17.488], [4.341, 7.867, 13.279], [7.155, 6.494, 11.604], [8.162, 4.376, 18.427], [6.5, 9.189, 16.312], [7.487, 9.896, 15.373], [5.427, 2.842, 15.147], [3.216, 1.964, 20.018], [6.403, 2.338, 17.332], [3.494, 1.36, 17.536], [5.289, 8.299, 12.112], [0.942, 3.242, 17.063], [9.159, 6.931, 15.565], [3.136, 8.855, 13.3], [4.089, 3.43, 16.839], [9.875, 8.228, 14.008], [0.698, 8.804, 15.736], [2.013, 3.148, 15.984], [5.071, 7.687, 14.552], [2.055, 3.304, 12.916], [8.901, 9.825, 15.965], [0.954, 2.657, 12.01], [0.946, 8.598, 18.208]]}, "notes_on_the_results": {"note": "This is one small cell. Its step scatters from cell to cell by 0.6 to 1.2 V, depending on the layer, so only the mean of many is a prediction. A state's shares are as the DFT code divides it among the atoms, and another division would give other shares. In 26 of the 114 cells in the mean, cutting 3 bonds or fewer would part the two films. The other 88 have a mean shift of −0.44 ± 0.13 V."}, "run_times": ["melt and quench of 2 cells with the learned potential PET-MAD, 64 runs (170 atoms): 2,610 to 5,539 s each on 4 vCPUs (AMD EPYC, Intel Xeon).", "r²SCAN relaxation, 128 runs (170 atoms): 126 to 662 s each on 16 vCPUs (AMD EPYC, Intel Xeon).", "HSE06 single point, 3 runs (170 atoms): 481 to 887 s each on 16 vCPUs (AMD EPYC, Intel Xeon)."]}